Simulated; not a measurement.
{"formula": "NbCoNiRu", "space_group": "Pmmm", "property": "magnetic moments under pressure", "method": {"name": "r²SCAN, from cells of slightly less and more volume with the shape and atoms relaxed, at 0 K", "program": "dft", "known_error": "In our tests of r²SCAN on three strongly magnetic metals, the net moment's fall with pressure was within 12% of the measured one in two of them, but three times too small in YFe₂, and in 29 crystals whose d ln m/d ln V was 1 or more, another meta-GGA found no magnetic order in half, and typically differed by a factor of two in the rest."}, "notes": ["The remaining notes are on the crystal's structure and ground state.", "r²SCAN puts the magnetic metals Cr, Fe and Co too low in energy beside many of their compounds, so one that has been made can seem unstable, most of all where that element is among its competing phases.", "r²SCAN can give a metal moments that are too large, or that the real one lacks, and can choose the wrong order."], "structure": {"cell": {"a": 3.767, "b": 3.676, "c": 3.759}, "sites": [["Nb", "1a", 0, 0, 0], ["Co", "1d", 0.5, 0, 0.5], ["Ni", "1g", 0, 0.5, 0.5], ["Ru", "1f", 0.5, 0.5, 0]], "relaxed_in": "r²SCAN", "starting_structure": "a calculated one from the Alexandria database"}, "values": {"log_moment_slope_with_log_volume": 1.68, "hydrostatic_bulk_modulus_GPa": 222}, "ground_state": {"method": "r²SCAN", "program": "dft", "energy_above_hull_meV_per_atom": 27, "magnetic_order": "ferromagnetic"}, "notes_on_the_results": {"notes": ["With 2% less and more volume (steps of 0.02 in ln V), and the shape and atoms relaxed, in the same magnetic order, the pressure changes by +4.62 and −4.27 GPa, which is a bulk modulus of 222 GPa. Each 1% of volume changes a by 0.43%, b by 0.19% and c by 0.39%.", "The integral of the spin density's size, which is 0.63 μB per atom, changes by −3.53% when squeezed and by +3.21% when stretched, so d ln m/d ln V is 1.68. The net moment changes by −0.039 and +0.034 μB per formula unit."]}, "run_times": {"this_property": ["r²SCAN relaxation in a fixed cell, 6 runs (4 atoms, 4,056 k-points, spin-polarised, 1 step): 12 to 21 s each on 16 vCPUs, summing to 99 s."]}}